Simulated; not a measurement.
{"formula": "Ba3ZrNb4O15", "space_group": "P4bm", "property": "refractive index and optical absorption", "method": {"name": "r²SCAN by independent particles, moved to HSE06's gap, without excitons, local fields, phonons or spin–orbit coupling", "program": "dft", "known_error": "In our tests on 54 crystals with direct gaps over 1.2 eV, it missed the refractive index measured below the gap by 3% on average, while Abbe numbers were about a quarter too high, and absorption near the edge was often only half the measured."}, "notes": ["The onsets share the error of HSE06's gap. In our tests on 25 oxides of early transition metals to which it gave 2 to 4 eV, HSE06 missed the measured gap, mostly an edge of absorption, by 0.4 eV on average, and was usually too wide.", "Coordinates of k are in the reciprocal axes of the conventional cell.", "The remaining notes are on the crystal's structure and ground state.", "The gap in r²SCAN is typically 20 to 30% too narrow, by our tests."], "caution": "Some of these results are doubtful; see the notes after them.", "structure": {"cell": {"a": 12.666, "c": 4.074}, "sites": [["Ba", "2a", 0, 0, 0], ["Ba", "4c", 0.1686, 0.6686, -0.0066], ["Zr", "2b", 0.5, 0, 0.479], ["Nb", "8d", 0.0758, 0.2134, 0.5195], ["O", "2b", 0.5, 0, 0.9774], ["O", "4c", 0.2821, 0.7821, 0.4782], ["O", "8d", 0.0109, 0.665, 0.4753], ["O", "8d", 0.0675, 0.8628, 0.4783], ["O", "8d", 0.0803, 0.2059, 0.9751]], "relaxed_in": "r²SCAN", "starting_structure": "a calculated one from the Materials Project"}, "values": {"refractive_index_at_long_wavelengths": 2.14, "electronic_permittivity": 4.6, "refractive_index_at_589_nm": 2.21, "refractive_index_at_589_nm_by_polarisation": {"across c": 2.21, "along c": 2.2}, "birefringence_at_long_wavelengths": 0.008, "birefringence_at_589_nm": 0.014, "abbe_number": 25, "onset_of_direct_absorption_at_1_per_μm_eV": 4.39, "onset_above_band_gap_eV": 0.68, "onset_of_direct_absorption_at_10_per_μm_eV": 4.82, "direct_absorption_at_589_nm_per_μm": 0, "efficiency_of_an_ideal_solar_cell_0.5_μm_thick_by_direct_absorption_percent": 0.0}, "ground_state": {"method": "r²SCAN", "program": "dft", "energy_above_hull_meV_per_atom": 30, "magnetic_order": "none"}, "notes_on_the_results": {"notes": ["Every transition is moved up by 1.04 eV, which makes the least direct gap 3.71 eV, as in HSE06. That is also its band gap.", "The transition across r²SCAN's least direct gap, at a point near k = (0.25, 0.08, 0), is forbidden or nearly so: its Kane energy 2|p|²/m is under 0.01 eV. The first transition at that point whose mean Kane energy is 1 eV or more lies 1.16 eV higher.", "Direct absorption that is under 1 per μm, but can still matter in a thick piece, begins at the least direct gap of 3.71 eV.", "Some polarisation reaches 1 per μm at 4.20 eV, but from 4.21 to 4.36 eV none does, and only at 4.46 eV do they all. By axis, it is first reached at 4.36 eV across c and 4.20 eV along c. In between, the strongest absorption falls back to 0.77 per μm, at 4.25 eV.", "Up to 11 eV, the mean ε₂, smoothed by 0.1 eV, has peaks of 7.2 at 6.4 eV and 4.6 at 10.4 eV.", "A weaker band lies below the main absorption, and the onset at 1 per μm may be either's."]}, "run_times": {"this_property": ["HSE06 single point with band energies (46 atoms, 20 k-points, bands at 6 k-points): 1.8 min on 32 vCPUs (Intel Xeon).", "r²SCAN single point with independent-particle optics (46 atoms, 32 k-points, 403 bands, k·p interpolation between the k-points): 6.2 min on 4 vCPUs (Intel Xeon).", "r²SCAN single point with independent-particle optics (46 atoms, 32 k-points, 1 k-point for the optics, 152 empty bands): 40 s on 16 vCPUs (AMD EPYC).", "Together these used 94 vCPU-minutes."]}}